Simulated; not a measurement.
{"formula": "Ba3PtAs4", "space_group": "Immm", "property": "plasma frequency and Fermi velocity", "method": {"name": "r²SCAN+rVV10", "program": "The DFT code and BoltzTraP2 26.3.1", "known_error": "In our tests on 28 metals, its plasma frequencies missed the measured ones by 13% in the median and were mostly too high, most of all in the magnets Fe and FeSn, at 1.7 and 2.6 times the measured."}, "notes": ["BoltzTraP2 interpolated the bands from 1129 irreducible k-points. The sums over the Fermi surface are at 300 K, without spin–orbit coupling. The plasma frequency is Drude's, unscreened. All electrons are taken to have one mean free path λ, which isn't calculated. Correlations that make electrons heavier are left out."], "caution": "Some of these results are doubtful; see the notes after them.", "structure": {"cell": {"a": 5.114, "b": 5.812, "c": 16.095}, "sites": [["Ba", "2a", 0, 0, 0], ["Ba", "4j", 0.5, 0, 0.3088], ["Pt", "2c", 0.5, 0.5, 0], ["As", "8l", 0, 0.2828, 0.3835]], "relaxed_in": "r²SCAN+rVV10", "starting_structure": "a calculated one from the Alexandria database"}, "values": {"plasma_frequency_eV": 0.95, "rms_fermi_velocity_1e5_m_per_s": 2.21, "resistivity_times_mean_free_path_1e-16_ohm_m2": 133, "lowest_plasma_frequency_eV": 0.36, "highest_plasma_frequency_eV": 1.38, "resistivity_times_mean_free_path_along_best_axis_1e-16_ohm_m2": 67.2, "resistivity_times_mean_free_path_along_worst_axis_1e-16_ohm_m2": 687}, "ground_state": {"method": "r²SCAN+rVV10", "program": "dft", "energy_above_hull_meV_per_atom": 69, "magnetic_order": "none"}, "notes_on_the_results": {"notes": ["The plasma frequency is 1.38 eV along b, 0.80 along a and 0.36 along c, with a root mean square of 0.95. On their own k-mesh, these sums have 0.21 states per eV and atom at the Fermi level.", "The resistivity times λ is 67.2 × 10⁻¹⁶ Ω m² along b, 162 along a and 687 along c, with a harmonic mean of 133.", "In this method it has few carriers, whose number rests on a slight overlap of the bands, so these figures are only rough.", "The remaining notes are on the crystal's structure and ground state.", "Spin–orbit coupling takes the ground state's density of states at the Fermi level from 0.23 to 0.18 per eV per atom."]}, "run_times": {"this_property": ["r²SCAN+rVV10 single point with band energies, 7 runs (8 atoms, 200 k-points): from 10 s (bands at 65 k-points) to 39 s (bands at 1,129 k-points) on 16 vCPUs, summing to 2.1 min.", "BoltzTraP2, band interpolation and Boltzmann transport, 4 runs (8 atoms, 3 bands): from 3 s (65 irreducible k-points) to 8 s (1,129 irreducible k-points) on 4 vCPUs, summing to 18 s.", "Together these used 36 vCPU-minutes."]}}